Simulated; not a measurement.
{"formula": "ScFePH", "space_group": "P4/nmm", "property": "optical response and colour of a metal", "method": {"name": "r²SCAN", "program": "dft", "known_error": "In our tests on 21 metals, its reflectance near 633 nm missed the measured one by 4 percentage points in the median, but by 19 to 28 in copper, TiN and AuAl₂, and in an earlier test by 38 in VN."}, "notes": ["The spectrum is that of independent particles, without local fields or spin–orbit coupling. The free electrons' damping isn't calculated, but taken as 0.1 eV. The transitions between bands are smeared by 0.1 eV, and their lifetimes, which would smooth peaks and dips, are left out.", "A reflectance is a flat surface's at normal incidence, and the colour is that of its mirror reflection in daylight. They and ε are means over polarisations. The film is free-standing and has that mean ε, and the sunlight is AM1.5G. The sphere is far smaller than the wavelength, and a value for a range is a mean over photon energy. The dip is the lowest clear local minimum from 390 to 750 nm, and its place is only rough.", "These are the figures of the magnetic order that is given, and can change much with that order. The plasma energy and colour can be far off if the moments are false.", "The lowest plasmon is taken as the first energy at which ε₁ rises through zero with an ε₂ under 2, or under 5 if that zero is sharp. The strongest peak of energy loss can lie far higher. Over 8 eV ε₁ often grazes zero, so the plasmon can be many eV wide, and another zero could have counted. Its energy hasn't been tested against measurement.", "The remaining notes are on the crystal's structure and ground state.", "In square sheets of Fe in tetrahedra, r²SCAN gives moments that are too large, and often a gap. Real crystals with such sheets are mostly metals, with smaller moments or, as in FeSe and LiFeAs, no magnetic order.", "r²SCAN can give a metal moments that are too large, or that the real one lacks, and can choose the wrong order."], "caution": "The crystal's structure or ground state is in some doubt; see the notes after the results.", "structure": {"origin_choice": 2, "cell": {"a": 3.541, "c": 7.696}, "sites": [["Sc", "2c", 0.25, 0.25, 0.3407], ["Fe", "2a", 0.75, 0.25, 0], ["P", "2c", 0.25, 0.25, 0.7944], ["H", "2b", 0.75, 0.25, 0.5]], "relaxed_in": "r²SCAN", "starting_structure": "a calculated one from the Alexandria database"}, "values": {"unscreened_plasma_energy_of_free_electrons_eV": 1.81, "least_unscreened_plasma_energy_over_polarisations_eV": 1.7, "polarisation_of_plasmon_and_onset": "none, as they are those of the mean ε", "lowest_plasmon_eV": 18.71, "interband_onset_eV": null, "reflectance_percent": {"450 nm": 38, "550 nm": 49, "633 nm": 50, "650 nm": 50}, "permittivity_at_633_nm": {"ε1": 1.7, "ε2": 18}, "dip_in_reflectance": {"wavelength_nm": 400, "reflectance_percent": 32}, "interband_ε2": {"0.5 eV": 38, "0.75 eV": 28, "1 eV": 30, "1.25 eV": 31, "1.5 eV": 26, "2 eV": 17, "3 eV": 7.8, "5 eV": 7.9}, "colour_CIELAB": {"L*": 75, "a*": -3, "b*": 11, "C*": 12}, "sunlight_absorbed_by_an_opaque_piece_percent": 49, "daylight_through_a_10_nm_film_percent": 30, "width_of_hyperbolic_range_eV": 0.0, "absorption_of_a_small_sphere_in_water_um2_per_um3": {"400 to 700 nm": 19, "700 to 1350 nm": 4.9}, "mean_interband_ε2_from_800_to_2500_nm": 30}, "ground_state": {"method": "r²SCAN", "program": "dft", "energy_above_hull_meV_per_atom": 0, "magnetic_order": "antiferromagnetic", "kind_of_order_is_decided_in_this_method": false}, "notes_on_the_results": {"notes": ["The free electrons' plasma energy is 1.81 eV (1.9 across c and 1.7 along c). The mean ε₁ first rises through zero at 0.24 eV, but with an ε₂ of 55 that is too damped to count as a plasmon. The lowest zero that is sharp, or has little loss, is the plasmon at 18.71 eV.", "Up to 8 eV, the mean ε₂ of the transitions between bands has local peaks of 33 at 1.1 eV, 11 at 3.5 eV and 8.5 at 7.3 eV. It is already over 1 at 0.3 eV, the lowest energy that is looked at, so no onset is given. A clear window, in which it stays under 1 just above the plasmon, is looked for only where the plasmon lies under 5 eV.", "At 633 nm, by axis, ε is 2.6 + 19i across c and −0.14 + 15i along c.", "Between 0.5 and 5 eV, a small sphere of it in water absorbs with its most prominent peak at 2.92 eV, where its cross-section for each volume is 26 μm² per μm³ and ε is 1.6 + 6.9i for the polarisation that absorbs most. By 5 eV that cross-section has risen further, to 49. The sphere's plasmon needs ε₁ near −3.5 and a small ε₂.", "From 1.45 eV to 2.29 eV, ε₁ is negative for one polarisation and positive for another, and that is the widest of several such stretches. But to count as hyperbolic it has to be larger in size than ε₂ in both, and no such range is 0.05 eV wide. Within that stretch it comes nearest at 1.76 eV, where ε is 4.0 + 19i across c and −3.3 + 16i along c.", "The remaining notes are on the crystal's structure and ground state.", "The magnetic order is undecided, since the lowest states are too close to rank with confidence."]}, "run_times": {"this_property": ["r²SCAN single point with independent-particle optics (16 atoms, 484 k-points, 242-point k-mesh for the optics, 170 bands, k·p interpolation between the k-points, spin-polarised): 85 s on 16 vCPUs (Intel Xeon)."]}}